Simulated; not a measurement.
{"formula": "WCo", "space_group": "R-3m", "property": "magnetic ground state among collinear orders", "method": {"name": "r²SCAN", "program": "dft", "known_error": "On metals of V to Ni other than oxides and halides in our tests, it told rightly whether a magnet has a net moment or is an antiferromagnet in 82 of 96, made strong magnets' net moments 14% too large on average, and gave moments to 13 of 22 that have no magnetic order. Its competing phases and elements may have used any of our builds. Put on one zero, their energies agreed within 0.13 meV per atom in nine of ten, but about one magnetic run in fifty ended in another state."}, "notes": ["The moments are spins alone, and a site's is that within a sphere whose radius is about 0.4 of its atom's shortest bond.", "A label such as W3 counts that element's sites, in the structure's order.", "The values with spin–orbit coupling rest on a further run, with no atom moved and the spins started along c. All the others leave it out.", "Moments that are too large can reverse the polarisation's sign, as they do in iron.", "r²SCAN puts the magnetic metals Cr, Fe and Co too low in energy beside many of their compounds, so one that has been made can seem unstable, most of all where that element is among its competing phases.", "In our tests r²SCAN made most magnetic metals' net moments too large, a few by over half. A weak moment can be several times too large, and even a large one may not be real."], "caution": "Some of these results are doubtful; see the notes after them.", "values": {"magnetic_order": "ferrimagnetic", "kind_of_order_is_decided_in_this_method": true, "net_moment_μB_per_formula_unit": 0.38, "magnetisation_T": 0.17, "site_moments_μB": {"W3": 0.12, "W4": -0.04, "Co1": 1.85, "Co2": [-0.02, -0.1], "Co3": [1.36, -0.93]}, "spin_polarisation_at_fermi_level_percent": -5, "with_spin_orbit": {"sizes_of_spin_moments_μB": {"Co": {"from": 0.0, "to": 1.84}}, "net_spin_moment_μB_per_formula_unit": 0.38}, "without_it_on_the_same_k_points": {"sizes_of_spin_moments_μB": {"Co": {"from": 0.05, "to": 1.84}}, "net_spin_moment_μB_per_formula_unit": 0.37}, "list_of_orders": [{"order": "the ground state's order (spins opposed in 2/3 of the Co3–Co3 pairs at 2.36 Å and 1/3 of the Co1–Co3 pairs at 2.38 Å)", "energy_meV_per_magnetic_atom": -0.5}, {"order": "parallel spins (0.3 to 1.7 μB on only 54% of the Co)", "energy_meV_per_magnetic_atom": 0}, {"order": "another order (0.3 to 1.7 μB on only 54% of the Co)", "energy_meV_per_magnetic_atom": 0.6}]}, "structure": {"cell": {"a": 4.764, "c": 51.144}, "sites": [["W", "3a", 0, 0, 0], ["W", "6c", 0, 0, 0.0836], ["W", "6c", 0, 0, 0.1737], ["W", "6c", 0, 0, 0.2252], ["W", "6c", 0, 0, 0.2745], ["W", "6c", 0, 0, 0.3267], ["W", "6c", 0, 0, 0.4182], ["Co", "3b", 0, 0, 0.5], ["Co", "18h", 0.1635, 0.8365, 0.6271], ["Co", "18h", 0.1654, 0.8346, 0.1287]], "relaxed_in": "r²SCAN", "starting_structure": "a guess, made by putting other elements into another crystal's structure, and relaxing or resizing it with learned potentials"}, "ground_state": {"method": "r²SCAN", "program": "dft", "energy_above_hull_meV_per_atom": 94}, "notes_on_the_results": {"notes": ["By their coarse meshes of k-points, the list's energies can be several meV off.", "The polarisation is averaged over about 0.1 eV, and is negative since it favours the minority spin.", "Spins are opposed in 2/3 of the Co3–Co3 pairs at 2.36 Å and in 1/3 of the Co1–Co3 pairs at 2.38 Å.", "This is the lowest state found from 20 collinear starts. The list's distances and energies, per magnetic atom, are from rougher runs with fewer k-points, on the structure relaxed from parallel spins. With the two compared states relaxed and with the full k-points, this state lies 10.4 meV per magnetic atom below parallel spins. The list leaves out further states, from +1.3 up. The atoms that count as magnetic here are 54% of the Co.", "In its magnetic order, a distortion strains the crystal by up to 0.8% and shifts atoms by up to 0.04 Å, which is averaged out in the structure that is given."]}}